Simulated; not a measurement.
{"formula": "Rb3NpPu3Te8", "space_group": "R-3m", "property": "Mössbauer parameters", "of": {"nucleus": "237Np"}, "method": {"name": "r²SCAN+rVV10", "program": "dft", "known_error": "In our tests its isomer shifts missed 6 measured ones by 6 mm/s on average, of a range of 92."}, "notes": ["The parameters are for atoms at rest. They are calculated with harder PAW data than usual. Velocities are for the γ ray of 59.54 keV. The coupling is eQVzz, for the ground level's tabulated quadrupole moment Q of +3886 mb (Stone, IAEA, INDC(NDS)-0833, 2021).", "The isomer shift is against NpAl₂, from the density at the nucleus by a straight line that is fitted to the measured shifts of 6 sites. So few sites, of which only one is in a metal, make the known error itself unsure. The one of Np(VI) was missed by 16 mm/s when it was left out of the fit. We haven't compared this nucleus's calculated couplings with measured ones.", "Spin–orbit coupling is left out, which can move the gradients at and beside Np, Pu and Te. In our tests it moved some heavy elements' by next to nothing, and Bi's in Bi₂Se₃ by over half.", "The gradients are those of the magnetic state, whose order, uneven filling of the orbitals or slight distortion can give a site a gradient or an asymmetry that the structure's symmetry forbids.", "The remaining notes are on the crystal's structure and ground state.", "A partly filled 5f shell has several states in r²SCAN, and a calculation can end in one that is up to 0.1 eV per atom above the lowest, with another gap and another ranking of the magnetic orders.", "The ground state's moments on neptunium and plutonium are the spins alone, without the orbital moments that spin–orbit coupling brings. The real moments on neptunium and plutonium, and their order, may be quite different, or they may vanish.", "Spin–orbit coupling, which is left out, splits the 5f bands of neptunium and plutonium, and may change the band gap markedly.", "With moments on an open 5f shell, the gap in r²SCAN+rVV10 was typically one to two thirds of HSE06's in our tests, both without spin–orbit coupling, which may narrow them.", "r²SCAN+rVV10 can choose the wrong magnetic order, or give one to a crystal that really has none."], "structure": {"cell": {"a": 9.094, "c": 25.488}, "sites": [["Rb", "9d", 0.5, 0, 0.5], ["Np", "3a", 0, 0, 0], ["Pu", "9e", 0.5, 0, 0], ["Te", "6c", 0, 0, 0.2655], ["Te", "18h", 0.163, 0.837, 0.0666]], "relaxed_in": "r²SCAN+rVV10", "starting_structure": "a calculated one from the Alexandria database"}, "values": {"sites": {"Np": {"isomer_shift_mm_per_s": 5, "quadrupole_coupling_mm_per_s": null}}}, "ground_state": {"method": "r²SCAN+rVV10", "program": "dft", "energy_above_hull_meV_per_atom": 37, "magnetic_order": "antiferromagnetic"}, "notes_on_the_results": {"notes": ["At Np the calculation gives a quadrupole coupling eQVzz of +11.87 mm/s, from Vzz = +6.07 along c and η = 0.03, with Vzz in 10²¹ V/m².", "No quadrupole coupling is given as a value, since the f shell may be partly filled, and this calculation can't be relied on for which of its orbitals are filled.", "No hyperfine field is given, since at Np it usually comes mostly from the 5f electrons' orbital moment, which needs spin–orbit coupling."]}, "run_times": {"this_property": ["r²SCAN+rVV10 single point with electric field gradients, with its SCF unconverged (30 atoms, 32 k-points, spin-polarised, 800 eV cutoff): 73 min on 32 vCPUs (Intel Xeon).", "r²SCAN+rVV10 single point with electric field gradients (30 atoms, 32 k-points, spin-polarised, 800 eV cutoff): 1.7 h on 32 vCPUs (Intel Xeon).", "Together these used 94 vCPU-hours."]}}